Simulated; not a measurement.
{"formula": "Th6As2P3S", "space_group": "C2/m", "property": "relaxed structure and formation energy", "method": {"name": "r²SCAN+rVV10", "program": "our DFT code"}, "notes": ["A learned potential took the relaxation's first steps, and DFT finished it. No distortion of lower symmetry was looked for, except any that an order of spins or orbitals brings, so the crystal may be unstable against one.", "The values with spin–orbit coupling rest on a further run, with no atom moved. All the others leave it out. In our tests on ThN and ThTe, the coupling raised the formation energy by 0.01 eV per atom in our DFT code, but by 0.06 and 0.03 in VASP.", "The hull is built from a list of measured and predicted phases of these elements, in the same method. Most of those were relaxed by a learned potential and then loosely by DFT, which in a few left the potential's cell as it was.", "In our tests the cohesive energies of Th to Cm missed by up to 1 eV per atom.", "The states at the Fermi level are averaged over about 0.1 eV.", "A label such as Th1 counts that element's sites, in the structure's order.", "Our list of phases has no other structure of this formula, so none was compared.", "Thorium has no stable isotope, so this crystal is radioactive."], "values": {"formation_energy_eV_per_atom": -1.756, "energy_above_hull_meV_per_atom": 6, "cohesive_energy_eV_per_atom": 6.58, "band_gap_eV": 0.0, "states_at_fermi_level_per_eV_per_atom": 0.53, "unenhanced_sommerfeld_coefficient_mJ_per_K2_per_mol_of_atoms": 1.26, "density_g_per_cm3": 9.08, "volume_Å3_per_atom": 25.4, "magnetic_order": "none", "formation_energy_with_spin_orbit_eV_per_atom": -1.753, "band_gap_with_spin_orbit_eV": 0.0, "states_at_fermi_level_with_spin_orbit_per_eV_per_atom": 0.53, "dimensions_of_bonding": 3, "is_polar": false, "nearest_neighbours_Å": {"Th–P": 2.89, "Th–S": 2.97, "Th–As": 2.98}, "neighbours": {"Th1": "3 P (2 at 2.89 and 1 at 2.90 Å), 3 As (2 at 2.99 and 1 at 3.00 Å) and 9 Th at 4.02 to 4.18 Å [ThP₃As₃ octahedron]", "Th2": "3 P at 2.89 Å, 1 S at 2.97 Å, 2 As at 2.99 Å and 9 Th at 4.02 to 4.16 Å [ThP₃SAs₂ octahedron]", "Th3": "3 P (1 at 2.90 and 2 at 2.91 Å), 2 S at 2.97 Å and 1 As at 2.98 Å [ThP₃S₂As octahedron]", "As": "6 Th (1 at 2.98, 4 at 2.99 and 1 at 3.00 Å)", "P1 and P2": "6 Th at 2.89 to 2.91 Å", "S": "6 Th at 2.97 Å"}, "lowest_mixture_of_other_formulas": [{"formula": "Th2AsP", "space_group": "R-3m", "share_of_atoms": 0.667, "formation_energy_eV_per_atom": -1.676, "structure_is_from": "Alexandria"}, {"formula": "Th2PS", "space_group": "R-3m", "share_of_atoms": 0.333, "formation_energy_eV_per_atom": -1.933, "structure_is_by_analogy": true}], "energy_above_that_mixture_meV_per_atom": 6}, "structure": {"cell": {"a": 18.141, "b": 4.153, "c": 8.324, "beta": 103.61}, "sites": [["Th", "4i", 0.1644, 0, 0.0908], ["Th", "4i", 0.1681, 0, 0.5756], ["Th", "4i", 0.4965, 0, 0.7534], ["As", "4i", 0.3344, 0, 0.1677], ["P", "2a", 0, 0, 0], ["P", "4i", 0.3322, 0, 0.6656], ["S", "2c", 0, 0, 0.5]], "relaxed_in": "r²SCAN+rVV10", "before_relaxation": {"source": "a calculated one from the Alexandria database", "space_group": "C2/m", "cell": {"a": 18.168, "b": 4.167, "c": 8.334, "beta": 103.6}, "sites": [["Th", "4i", 0.1642, 0, 0.091], ["Th", "4i", 0.1674, 0, 0.5751], ["Th", "4i", 0.4965, 0, 0.7525], ["As", "4i", 0.3343, 0, 0.1675], ["P", "2a", 0, 0, 0], ["P", "4i", 0.332, 0, 0.6655], ["S", "2c", 0, 0, 0.5]]}}, "notes_on_the_results": {"notes": ["Through its 3 As and 3 P, Th1 shares edges with 12 Th, and corners with 6 Th (Th–P/As–Th 179 to 180°). Through its 2 As, 3 P and 1 S, Th2 shares edges with 12 Th, and corners with 6 Th (Th–P/S/As–Th 179 to 180°). Through its 1 As, 3 P and 2 S, Th3 shares edges with 12 Th, and corners with 6 Th (Th–P/S/As–Th 180°).", "The formation energy is relative to fcc Th, grey As, black P (measured enthalpies usually start from red P or else from white P, which lies higher) and orthorhombic S₈.", "No lower state came from starting with parallel spins."], "on_the_method": {"known_error": "On compounds with a large volume per atom in our tests, it missed measured formation enthalpies by 0.06 eV per atom and volumes by 1.7% on average. Its competing phases and elements may have used any of our builds. Put on one zero, their energies agreed within 0.13 meV per atom in nine of ten, but about one magnetic run in fifty ended in another state."}}, "run_times": {"relaxation_and_ground_state": ["The learned potential PET-MAD, first guess at the structure, which DFT may not use (12 atoms): 11 s on 4 vCPUs (Intel Xeon).", "Our DFT code, r²SCAN+rVV10 single point (12 atoms, 36 k-points, spin-polarised): 31 s on 4 vCPUs (Intel Xeon).", "Our DFT code, r²SCAN+rVV10 single point, 4 runs (12 atoms): from 7 s (120 k-points, light settings) to 21 s (288 k-points) on 16 vCPUs (Intel Xeon), summing to 51 s.", "Our DFT code, r²SCAN+rVV10 relaxation, 2 runs (12 atoms): 25 s (144 k-points, 5 steps) and 39 s (288 k-points, 4 steps) on 16 vCPUs (Intel Xeon).", "Our DFT code, r²SCAN+rVV10 single point with band energies (12 atoms, 160 k-points, bands at 225 k-points): 27 s on 16 vCPUs (Intel Xeon).", "Our DFT code, r²SCAN+rVV10 single point with density of states (12 atoms, 80 k-points, 640-point k-mesh for the density of states): 22 s on 16 vCPUs (Intel Xeon).", "Our DFT code, r²SCAN+rVV10+SOC single point with density of states (12 atoms, 80 k-points, 640-point k-mesh for the density of states): 94 s on 16 vCPUs (Intel Xeon).", "Together these used 72 vCPU-minutes."]}}